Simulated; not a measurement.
{"formula": "AuAlTe2", "space_group": "Ibam", "property": "self-trapping of a carrier as a small polaron", "of": {"carrier": "hole"}, "method": {"name": "r²SCAN+rVV10 supercell at one k-point, searched from several distortions in PBEsol, with the carrier's self-interaction avoided by taking its energy from an orbital of the distorted, neutral cell and its forces from a run with a twentieth of it", "program": "VASP 6.6.1, with our DFT code for the permittivities", "known_error": "In 34 cases in oxides and halides, of which only three were free holes, it agreed with measurement on whether a carrier traps itself."}, "notes": ["A starting distortion around a single atom was calculated for Te and Au, and for no other element.", "The values leave out spin–orbit coupling.", "The remaining notes are on the crystal's structure and ground state.", "Without spin–orbit coupling, a narrow gap in r²SCAN+rVV10 of a compound of Sb, Te, Hg or Tl can be too wide as well as too narrow."], "caution": "The crystal's structure or ground state is in some doubt; see the notes after the results.", "structure": {"cell": {"a": 7.119, "b": 9.928, "c": 6.623}, "sites": [["Au", "4c", 0, 0, 0], ["Al", "4b", 0.5, 0, 0.25], ["Te", "8j", 0.2004, 0.3496, 0]], "relaxed_in": "r²SCAN+rVV10", "starting_structure": "a calculated one from the Open Quantum Materials Database"}, "values": {"trapping_energy_eV": 0.0}, "ground_state": {"method": "r²SCAN+rVV10", "program": "our DFT code", "energy_above_hull_meV_per_atom": 7, "magnetic_order": "none"}, "notes_on_the_results": {"notes": ["The supercell has 48 atoms, and its images lie 11.9 Å apart. In that cell, at one mean-value k-point, away from Γ, VASP relaxed four starting distortions with PBEsol, in which none bound the hole, and then the likeliest of them with r²SCAN+rVV10. In r²SCAN+rVV10, at that k-point, the undistorted cell's highest filled orbital is 75% on Au and 25% on Te, counting only what lies within spheres about the atoms.", "No self-trapped hole was found. From the likeliest starting structure it spread too far to count as localised in both functionals, even when the forces that it exerts on the atoms were artificially increased. So the trapping energy is given as 0. A large polaron, wider than the cell, isn't ruled out.", "The remaining notes are on the crystal's structure and ground state.", "Learned potentials relaxed some other structures of this formula and put them higher, and DFT didn't calculate them, so one may still be lower."]}, "run_times": {"this_property": ["Our DFT code, r²SCAN single point, 2 runs (8 atoms): 8 s (48 k-points) and 13 s (192 k-points) on 4 vCPUs (AMD EPYC).", "Our DFT code, r²SCAN single point with band energies, 2 runs (8 atoms, 48 k-points): 8 s (bands at 4 k-points) and 14 s (bands at 70 k-points) on 4 vCPUs (AMD EPYC).", "Our DFT code, r²SCAN DFPT Γ-point phonons, permittivity and Born charges with their ground state (8 atoms, 5×5×5 k-mesh, 7×7×7 k-mesh for the density and further k-points of its own for the field's response): 79 s on 16 vCPUs (AMD EPYC)."]}}